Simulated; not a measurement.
{"formula": "Y2PdGe3", "space_group": "P6/mmm", "property": "plasma frequency and Fermi velocity", "method": {"name": "r²SCAN", "program": "The DFT code and BoltzTraP2 26.3.1", "known_error": "In our tests on 28 metals, its plasma frequencies missed the measured ones by 13% in the median and were mostly too high, most of all in the magnets Fe and FeSn, at 1.7 and 2.6 times the measured."}, "notes": ["BoltzTraP2 interpolated the bands from 192 irreducible k-points. The sums over the Fermi surface are at 300 K, without spin–orbit coupling. The plasma frequency is Drude's, unscreened. All electrons are taken to have one mean free path λ, which isn't calculated. Correlations that make electrons heavier are left out."], "caution": "The crystal's structure or ground state is in some doubt; see the notes after the results.", "values": {"plasma_frequency_eV": 3.28, "rms_fermi_velocity_1e5_m_per_s": 5.1, "resistivity_times_mean_free_path_1e-16_ohm_m2": 24.5, "lowest_plasma_frequency_eV": 3.28, "highest_plasma_frequency_eV": 3.29, "resistivity_times_mean_free_path_along_best_axis_1e-16_ohm_m2": 23.8, "resistivity_times_mean_free_path_along_worst_axis_1e-16_ohm_m2": 24.8}, "structure": {"cell": {"a": 8.374, "c": 4.076}, "sites": [["Y", "1a", 0, 0, 0], ["Y", "3f", 0.5, 0, 0], ["Pd", "2d", "1/3", "2/3", 0.5], ["Ge", "6m", 0.1677, 0.3354, 0.5]], "relaxed_in": "r²SCAN", "starting_structure": "a calculated one, made by putting other elements into a structure from the Materials Project or the Crystallography Open Database and relaxing it with the learned potential PET-OMat"}, "ground_state": {"method": "r²SCAN", "program": "dft", "energy_above_hull_meV_per_atom": 7, "magnetic_order": "none"}, "notes_on_the_results": {"notes": ["The plasma frequency is 3.29 eV in the ab plane and 3.28 along c, with a root mean square of 3.28. On their own k-mesh, these sums have 0.33 states per eV and atom at the Fermi level.", "The resistivity times λ is 24.8 × 10⁻¹⁶ Ω m² in the ab plane and 23.8 along c, with a harmonic mean of 24.5.", "The remaining notes are on the crystal's structure and ground state.", "Learned potentials relaxed some other structures of this formula and put them higher, and DFT didn't calculate them, so one may still be lower."]}, "run_times": {"this_property": ["r²SCAN single point with band energies (12 atoms, 250 k-points, bands at 49 k-points): 23 s on 4 vCPUs (AMD EPYC).", "r²SCAN single point with band energies, 4 runs (12 atoms, 250 k-points): from 11 s (bands at 90 k-points) to 19 s (bands at 320 k-points) on 16 vCPUs (AMD EPYC), summing to 62 s.", "BoltzTraP2, band interpolation and Boltzmann transport, 3 runs (12 atoms, 5 bands): from 4 s (49 irreducible k-points) to 9 s (192 irreducible k-points) on 4 vCPUs (Intel Xeon), summing to 17 s.", "Together these used 19 vCPU-minutes."]}}